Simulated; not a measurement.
{"formula": "La5Sn3Br", "space_group": "P6_3/mcm", "property": "plasma frequency and Fermi velocity", "method": {"name": "r²SCAN", "program": "The DFT code and BoltzTraP2 26.3.1", "known_error": "In our tests on 28 metals, its plasma frequencies missed the measured ones by 13% in the median and were mostly too high, most of all in the magnets Fe and FeSn, at 1.7 and 2.6 times the measured."}, "notes": ["BoltzTraP2 interpolated the bands from 560 irreducible k-points. The sums over the Fermi surface are at 300 K, without spin–orbit coupling. The plasma frequency is Drude's, unscreened. All electrons are taken to have one mean free path λ, which isn't calculated. Correlations that make electrons heavier are left out.", "These are the figures of the magnetic order that is given, and can change much with that order.", "The remaining notes are on the crystal's structure and ground state.", "r²SCAN can give a metal moments that are too large, or that the real one lacks, and can choose the wrong order."], "structure": {"cell": {"a": 9.71, "c": 7.042}, "sites": [["La", "4d", "1/3", "2/3", 0], ["La", "6g", 0.2698, 0, 0.25], ["Sn", "6g", 0.6138, 0, 0.25], ["Br", "2b", 0, 0, 0]], "relaxed_in": "r²SCAN", "starting_structure": "a measured one from the Crystallography Open Database"}, "values": {"plasma_frequency_eV": 1.43, "rms_fermi_velocity_1e5_m_per_s": 2.42, "resistivity_times_mean_free_path_1e-16_ohm_m2": 62.0, "lowest_plasma_frequency_eV": 1.11, "highest_plasma_frequency_eV": 1.93, "resistivity_times_mean_free_path_along_best_axis_1e-16_ohm_m2": 35.2, "resistivity_times_mean_free_path_along_worst_axis_1e-16_ohm_m2": 100, "spin_polarisation_of_current_percent": 93}, "ground_state": {"method": "r²SCAN", "program": "dft", "energy_above_hull_meV_per_atom": 0, "magnetic_order": "ferromagnetic"}, "notes_on_the_results": {"notes": ["The plasma frequency is 1.11 eV in the ab plane and 1.93 along c, with a root mean square of 1.43.", "The resistivity times λ is 100 × 10⁻¹⁶ Ω m² in the ab plane and 35.2 along c, with a harmonic mean of 62.0.", "The mean plasma frequency is 1.41 eV for the majority spin and 0.28 eV for the minority spin, which add in squares. In these sums the two spins have 0.42 and 0.01 states per eV and atom, with root-mean-square velocities of 2.41 and 2.78 × 10⁵ m/s. With one relaxation time, the current's spin polarisation is 93%, in favour of the majority spin."]}, "run_times": {"this_property": ["r²SCAN single point with band energies, 9 runs (18 atoms, 175 k-points, spin-polarised): from 38 s (bands at 20 k-points) to 5.5 min (bands at 320 k-points) on 16 vCPUs, summing to 23 min.", "BoltzTraP2, band interpolation and Boltzmann transport, 5 runs (18 atoms): from 3 s (18 bands, 20 irreducible k-points) to 15 s (20 bands, 560 irreducible k-points) on 4 vCPUs (AMD EPYC), summing to 30 s.", "Together these used 6.0 vCPU-hours."]}}